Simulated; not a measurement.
{"reaction": "[AsO₂(OH)₂]⁻ + C₄H₆O₆ ⇌ [As(C₄H₃O₆)(OH)₃]⁻ + H₂O", "what": "Exchange of hydroxide, oxide or water for C₄H₆O₆, to give As(V) with 1 × L-tartrate, at a net charge of −1", "ligand": {"name": "L-tartrate", "as_a_neutral_molecule": "C₄H₆O₆", "SMILES_without_its_movable_protons,_and_with_its_donors_numbered": "[O-:2]C(=[O:3])[C@H]([O-:1])[C@@H]([O-:6])C([O-:4])=[O:5]"}, "about": "An equilibrium in water at 25 °C and infinite dilution, of the sort that decides what wet etches, cleans and polishes dissolve and keep in solution. A complex here has one central atom, and is given in its lowest form found, with whatever number of bound waters that has. Ions and ligands are crossed to fill series, so many of these species would really precipitate, polymerise or react further, or form too slowly to be seen, and none of that is considered.", "series": ["Exchange of hydroxide, oxide or water for C₄H₆O₆, to give M(V) with 1 × L-tartrate, at a net charge of −1", "Exchange of hydroxide, oxide or water for L, with a charge of 0, to give As(V) with 1 × L, at a net charge of −1", "Exchange of hydroxide, oxide or water for C₄H₆O₆, to give As(V) with n × L-tartrate, at a net charge of −1", "Exchange of hydroxide, oxide or water for C₄H₆O₆, to give As(V) with 1 × L-tartrate, at a net charge of q"], "method": {"solvent": "There are two models of the water, both inside a continuum. The fuller one gives each solute 12 explicit outer waters, beyond any that are bound to its centre. The other has no outer waters. The continuum has no hydrogen bonds, and hydrates small or highly charged ions too weakly, so without outer waters a reaction that neutralises charge is often too favourable by many powers of ten.", "structures": "The learned potential OrbMol-v2, with a cheap continuum and corrections from DFT, searched the number of bound waters, the donors, the protons' places, the shape and the conformation. The lowest forms were then relaxed in B3LYP-D4 by PySCF, in C-PCM water with SMD's radii, with def2-SVP on H to F, def2-TZVP on heavier atoms (less the main groups' f functions), and diffuse functions on N, chalcogens and halogens. They were ranked by their free energy in ωB97M-V, the main method, less 8 kJ/mol for each bound water, which is our estimate of its gain from outer waters. The lowest was given outer waters, as were any close second and any likely form with one or two more bound waters, which may last only among outer ones. The lowest of those was then taken, by that method and the potential's vibrations, or by DFT's own where those were in doubt. It's used in every method. The model with no outer waters uses the form from which that cluster was begun, which needn't be its own lowest. Except under its clusters, a species is described below as it is with no outer waters.", "outer_waters": "The learned potential searched about 250 arrangements of the outer waters on that form, and B3LYP-D4 relaxed the whole of the likeliest cluster in which the solute keeps its protons and ligands. Its vibrations are from one-sided differences of DFT's forces, less the potential's estimate of their anharmonic error. A solute X has the chemical potential of X(H₂O)₁₂, less that of (H₂O)₁₂ at a twelfth of the liquid's concentration. One minimum so stands for the liquid's many arrangements. Bound waters may come off as it relaxes, which leaves more than 12 outer ones, and those further ones are subtracted at water's own chemical potential. The solute's conformation isn't searched again among the waters, so it may keep an inner hydrogen bond that they would really open. A free ligand, or an ion with only water's ligands, usually has the mean of two or three independent searches. Any CCSD(T) value with outer waters is ωB97M-V's, plus what CCSD(T) changes in the reaction without them, in which each proton is for this counted as H₃O⁺ less H₂O. There is none if a species has another form among the waters.", "free_energies": "All methods share the terms for nuclear motion: a rigid rotor with B3LYP-D4's unscaled harmonic vibrations, from differences of its forces, with Grimme's free-rotor entropy for modes under about 100 cm⁻¹. Small imaginary wavenumbers, which waters' nearly free turns often give, count as real. The terms include the spin's multiplicity and the symmetry number, which for a complex and its clusters is that of its donors on the nearest ideal polyhedron, halved if it's chiral and its ligand isn't. A linear complex has the whole molecule's, if that is larger. Other forms, conformers and orbital degeneracy aren't counted. Solutes are at 1 mol/L, and water is the pure liquid.", "energies": "Final energies are single points by PySCF, in the def2-TZVPD basis with density fitting, in SMD's continuum of water at 25 °C, with SMD18's radii for Br and I and at least 2 Å for each metal. Elements past Kr have def2's scalar-relativistic core potentials, and there is no other relativity, no spin–orbit coupling and no counterpoise correction. The second continuum is C-PCM, with 1.2 times the van der Waals radii (1.32 Å for H, and at least 2.4 Å for metals) and no surface tensions. The values in a vacuum are on the same structures. There most ions with two or more negative charges don't bind their last electrons, which only the basis holds in. CCSD(T) is a composite estimate of its basis limit in a vacuum, with ωB97M-V's solvation energy added: Hartree–Fock in quadruple zeta, MP2's correlation extrapolated from triple and quadruple zeta (both by PySCF), and Psi4's DLPNO-CCSD(T) less its local MP2 in triple zeta, with its normal cut-offs, but for a tight one on pairs and looser ones on triples. The bases are jun-cc-pV(n+d)Z for H, B to F and Al to Cl, cc-pwCVnZ for the d block, and aug-cc-pwCVnZ less its highest diffuse shell for the heavier p block, with core potentials from Cu on. The d block's outer cores and the heavier p block's d shells are correlated, and other cores are frozen. On 14 small reactions of ours, the local approximation was 0.014 eV (0.6% of their mean size) from canonical CCSD(T) on average, and at most 0.04 eV (3%), and bound every complex a little too weakly.", "water": "With outer waters, a water molecule's chemical potential is the step from (H₂O)₁₂ to (H₂O)₁₃, by the means of about 16 searches of each. Without them, it's that of one molecule in the continuum, at 55.34 mol/L.", "properties": "Charges, spins and Wiberg's bond orders are of ωB97M-V's orbitals in SMD, in intrinsic atomic orbitals that are built on the free atoms' Hartree–Fock orbitals. The frontier levels are that calculation's too, where the lowest empty one is often a diffuse state, and the dipole is about the centre of mass.", "tests": "Of 464 species that were searched again with twice the starts, 13 came out over 14 kJ/mol lower with outer waters, which is 2.5 powers of ten in a constant, and 13 as much higher. The largest fall was 25 kJ/mol. Of 925 searches of outer waters on ions that had several, 1 ended over 25 kJ/mol above their middle one, or the lower of two. Such a stray is left out, but wouldn't be noticed in a complex with a ligand, which nearly always has only one. In 189 reactions with no outer waters, ωB97M-V/def2-QZVPPD was 2.9 kJ/mol from the main method on average (4.2% of their free energies' mean size). In 189 reactions with no outer waters, ωB97M-V by Psi4 was 0.9 kJ/mol from the main method on average (1.3% of their free energies' mean size).", "runs": "The runs below include those on rival forms, whose warnings needn't apply to the forms that are used."}, "results": [{"model": "with 12 outer waters", "equation": "[AsO₂(OH)₂]⁻ + C₄H₆O₆ ⇌ [As(C₄H₃O₆)(OH)₃]⁻ + H₂O", "known_error": "We found too few measured constants of this sort to check it. As a rough guide, this is the check of our binding constants. Against 553 binding constants that were measured, or follow from measured constants, ωB97M-V's values with 12 outer waters were 2.5 powers of ten off on average (50% of their mean size), with a mean error of +1.8.", "scatter": "Independent searches of one solute's outer waters scatter by about 6 kJ/mol, which here is a standard deviation of about 1.3 in the value.", "log₁₀ K of exchange": {"ωB97M-V": -0.6, "PBE0-D3(BJ)": -3.3, "r²SCAN-D4": -1.4, "CCSD(T)": -5.3}, "agreement": "The 4 methods agree in sign, and span 4.7. They share the structures and the model of the water, whose errors aren't in that spread."}, {"model": "with no outer waters", "equation": "[AsO₂(OH)₂]⁻ + C₄H₆O₆ ⇌ [As(C₄H₃O₆)(OH)₃]⁻ + H₂O", "known_error": "We found too few measured constants of this sort to check it. As a rough guide, this is the check of our binding constants. Against 553 binding constants that were measured, or follow from measured constants, ωB97M-V's values with no outer waters were 9.3 powers of ten off on average (185% of their mean size), with a mean error of +9.3.", "log₁₀ K of exchange": {"ωB97M-V": 4.6, "PBE0-D3(BJ)": 3.9, "r²SCAN-D4": 5.9, "LC-ωPBE-D3(BJ)": 4.6, "CCSD(T)": -0.1}, "agreement": "The 5 methods differ in sign, and span 6.0, or 130% of ωB97M-V's value. They share the structures and the model of the water, whose errors aren't in that spread.", "in_another_continuum": {"ωB97M-V in C-PCM": 8.8}}], "free_energy's_parts_kJ_per_mol": {"ωB97M-V energy in a vacuum": -159.7, "ωB97M-V SMD solvation": 106.8, "B3LYP-D4 nuclear motion, with spin and symmetry": 26.9, "total with no outer waters": -26.0, "ωB97M-V change to the model with outer waters": 29.6, "total with 12 outer waters": 3.6}, "species": [{"species": "[AsO₂(OH)₂]⁻", "spin": "singlet", "coordination_number": 4, "shape": "tetrahedral", "bonds_to_the_centre": [{"donor": "O", "B3LYP-D4_lengths_Å": [1.654, 1.66], "ωB97M-V_bond_orders": [1.12, 1.11]}, {"donor": "OH", "B3LYP-D4_lengths_Å": [1.787, 1.787], "ωB97M-V_bond_orders": [0.69, 0.69]}], "ωB97M-V_charges_e": {"As": 2.11, "OH, on average": -0.45, "O, on average": -1.1}, "most_positive_proton": {"on": "O", "ωB97M-V_charge_e": 0.419, "B3LYP-D4_bond_length_Å": 0.973}, "ωB97M-V_levels_eV": {"highest filled": -10.244, "lowest empty": 0.754}, "ωB97M-V_dipole_D": 7.17, "ωB97M-V_SMD_solvation_energy_kJ_per_mol": -327.8, "CCSD_T1_diagnostic": 0.016, "B3LYP-D4_zero_point_energy_kJ_per_mol": 85.8, "symmetry_number": 2, "searched": {"relaxations by the learned potential": 264, "constitutions ranked by DFT": 10, "forms that DFT began to relax": 4}, "its_clusters_with_outer_waters": [{"hydrogen_bonds_given_to_the_outer_waters": 2, "hydrogen_bonds_taken_from_them": 6, "ωB97M-V_charge_on_them_e": -0.26, "B3LYP-D4_bonds_to_the_centre_Å": {"O": [1.666, 1.681], "OH": [1.752, 1.754]}, "ωB97M-V_chemical_potential_less_that_with_no_outer_waters_kJ_per_mol": -14.2}, {"hydrogen_bonds_given_to_the_outer_waters": 2, "hydrogen_bonds_taken_from_them": 8, "ωB97M-V_charge_on_them_e": -0.33, "B3LYP-D4_bonds_to_the_centre_Å": {"O": [1.673, 1.679], "OH": [1.744, 1.756]}, "ωB97M-V_chemical_potential_less_that_with_no_outer_waters_kJ_per_mol": -25.2}, {"hydrogen_bonds_given_to_the_outer_waters": 2, "hydrogen_bonds_taken_from_them": 7, "ωB97M-V_charge_on_them_e": -0.28, "B3LYP-D4_bonds_to_the_centre_Å": {"O": [1.665, 1.678], "OH": [1.757, 1.757]}, "ωB97M-V_chemical_potential_less_that_with_no_outer_waters_kJ_per_mol": -21.3}]}, {"species": "C₄H₆O₆", "spin": "singlet", "the_ligands'_movable_protons_are_on": {"carboxyl O": 2, "alcohol O": 2}, "most_positive_proton": {"on": "O", "ωB97M-V_charge_e": 0.438, "B3LYP-D4_bond_length_Å": 0.977}, "ωB97M-V_most_negative_donor's_charge_e": -0.63, "ωB97M-V_levels_eV": {"highest filled": -10.452, "lowest empty": 0.773}, "ωB97M-V_dipole_D": 5.71, "ωB97M-V_SMD_solvation_energy_kJ_per_mol": -78.4, "CCSD_T1_diagnostic": 0.0147, "B3LYP-D4_zero_point_energy_kJ_per_mol": 299.2, "symmetry_number": 1, "searched": {"relaxations by the learned potential": 220, "constitutions ranked by DFT": 1, "forms that DFT began to relax": 5}, "its_clusters_with_outer_waters": [{"hydrogen_bonds_given_to_the_outer_waters": 3, "hydrogen_bonds_taken_from_them": 6, "ωB97M-V_charge_on_them_e": 0.05, "ωB97M-V_chemical_potential_less_that_with_no_outer_waters_kJ_per_mol": 4.9}, {"hydrogen_bonds_given_to_the_outer_waters": 4, "hydrogen_bonds_taken_from_them": 5, "ωB97M-V_charge_on_them_e": 0.13, "ωB97M-V_chemical_potential_less_that_with_no_outer_waters_kJ_per_mol": 5.6}, {"hydrogen_bonds_given_to_the_outer_waters": 3, "hydrogen_bonds_taken_from_them": 4, "ωB97M-V_charge_on_them_e": 0.14, "ωB97M-V_chemical_potential_less_that_with_no_outer_waters_kJ_per_mol": -3.9}]}, {"species": "[As(C₄H₃O₆)(OH)₃]⁻", "spin": "singlet", "coordination_number": 6, "shape": "octahedral", "opposite_each_other": ["OH and alcohol O of C₄H₃O₆", "OH and alcohol O of C₄H₃O₆", "OH and carboxyl O of C₄H₃O₆"], "bonds_to_the_centre": [{"donor": "alcohol O of C₄H₃O₆", "B3LYP-D4_lengths_Å": [1.866, 1.893], "ωB97M-V_bond_orders": [0.58, 0.55]}, {"donor": "carboxyl O of C₄H₃O₆", "B3LYP-D4_lengths_Å": [2.004], "ωB97M-V_bond_orders": [0.42]}, {"donor": "OH", "B3LYP-D4_lengths_Å": [1.8, 1.804, 1.825], "ωB97M-V_bond_orders": [0.68, 0.68, 0.64]}], "ωB97M-V_charges_e": {"As": 2.06, "C₄H₃O₆": -1.74, "OH, on average": -0.44}, "the_ligands'_movable_protons_are_on": {"carboxyl O": 1}, "most_positive_proton": {"on": "O", "ωB97M-V_charge_e": 0.413, "B3LYP-D4_bond_length_Å": 0.972}, "ωB97M-V_levels_eV": {"highest filled": -9.742, "lowest empty": 0.674}, "ωB97M-V_dipole_D": 9.42, "ωB97M-V_SMD_solvation_energy_kJ_per_mol": -268.6, "CCSD_T1_diagnostic": 0.0155, "B3LYP-D4_zero_point_energy_kJ_per_mol": 325.4, "symmetry_number": 1, "searched": {"relaxations by the learned potential": 264, "constitutions ranked by DFT": 32, "forms that DFT began to relax": 9}, "other_forms": [{"form": "[As(C₄H₄O₆)(OH)₄]⁻", "spin": "singlet", "shape": "octahedral", "donors": {"alcohol O of C₄H₄O₆": 2, "OH": 4}, "the_ligands'_movable_protons_are_on": {"carboxyl O": 2}, "free_energy_above_it_with_no_outer_waters_kJ_per_mol": {"ωB97M-V": 17.1, "PBE0-D3(BJ)": 11.1, "r²SCAN-D4": 10.2, "LC-ωPBE-D3(BJ)": 17.5}}], "B3LYP-D4_harmonic_wavenumbers_cm⁻¹": "86 104 120 139 188 199 222 232 240 251 294 300 304 314 330 350 383 426 471 500 542 585 602 614 635 640 685 759 772 791 881 907 935 976 1008 1014 1055 1074 1098 1222 1240 1281 1295 1313 1335 1368 1720 1758 3095 3158 3283 3765 3767 3772", "B3LYP-D4_atoms_Å": "As 0.000 0.000 0.000; O 0.400 -0.247 1.948; C 0.950 0.839 2.424; O 1.402 0.947 3.557; C 0.988 1.949 1.359; O -0.167 1.767 0.574; C 2.170 1.620 0.402; O 1.847 0.379 -0.165; C 2.299 2.721 -0.658; O 1.693 2.528 -1.819; O 2.929 3.743 -0.444; H 1.039 2.954 1.793; H 3.123 1.568 0.951; O 0.342 -1.760 -0.164; O -0.109 0.392 -1.779; O -1.772 -0.192 0.276; H 1.142 1.699 -1.849; H 0.269 -2.000 -1.103; H -1.029 0.583 -2.026; H -2.031 -1.096 0.034", "forms_compared_with_outer_waters": {"about": "Each is from its own search, and as DFT left it. Their free energies are by ωB97M-V and the learned potential's vibrations, and are unsure by about 10 kJ/mol. ", "forms": [{"form": "[As(C₄H₃O₆)(OH)₃]⁻", "spin": "singlet", "shape": "octahedral", "donors": {"carboxyl O of C₄H₃O₆": 1, "alcohol O of C₄H₃O₆": 2, "OH": 3}, "the_ligands'_movable_protons_are_on": {"carboxyl O": 1}, "free_energy_kJ_per_mol": 0}, {"form": "[As(C₄H₄O₆)(OH)₄]⁻", "spin": "singlet", "shape": "octahedral", "donors": {"alcohol O of C₄H₄O₆": 2, "OH": 4}, "the_ligands'_movable_protons_are_on": {"carboxyl O": 2}, "free_energy_kJ_per_mol": 12}]}, "its_clusters_with_outer_waters": [{"hydrogen_bonds_given_to_the_outer_waters": 3, "hydrogen_bonds_taken_from_them": 7, "ωB97M-V_charge_on_them_e": -0.16, "B3LYP-D4_bonds_to_the_centre_Å": {"alcohol O of C₄H₃O₆": [1.874, 1.908], "carboxyl O of C₄H₃O₆": [1.991], "OH": [1.795, 1.8, 1.815]}, "ωB97M-V_chemical_potential_less_that_with_no_outer_waters_kJ_per_mol": 2.5}], "the_first_cluster's_B3LYP-D4_atoms_Å": "As 0.000 0.000 0.000; O 0.191 0.444 1.932; C 0.908 1.528 2.080; O 1.286 1.964 3.159; C 1.246 2.154 0.716; O 0.144 1.865 -0.108; C 2.410 1.327 0.105; O 1.908 0.019 -0.005; C 2.799 1.905 -1.261; O 2.264 1.342 -2.336; O 3.563 2.847 -1.364; H 1.449 3.229 0.777; H 3.301 1.351 0.751; O 0.038 -1.722 0.506; O 0.089 -0.255 -1.795; O -1.784 0.202 0.122; H 1.566 0.654 -2.135; H -0.180 -2.296 -0.263; H -0.686 0.167 -2.273; H -2.260 -0.592 -0.232; O -2.316 -2.548 1.919; H -1.444 -2.288 1.552; H -2.654 -1.710 2.304; O -3.225 2.445 -0.371; H -2.646 1.659 -0.216; H -2.773 2.925 -1.087; O -1.002 3.306 -2.154; H -0.346 3.381 -2.887; H -0.509 2.868 -1.425; O 3.032 -1.459 2.057; H 2.355 -1.518 2.747; H 2.589 -0.969 1.328; O -3.003 0.114 2.627; H -2.548 0.286 1.772; H -3.930 0.342 2.462; O 0.878 3.140 -4.207; H 0.389 2.498 -4.774; H 1.484 2.584 -3.684; O -2.017 3.691 1.855; H -2.510 3.305 1.096; H -2.683 4.188 2.352; O -3.175 -2.014 -0.712; H -3.055 -2.351 0.205; H -2.457 -2.439 -1.229; O -4.309 0.238 -2.055; H -4.030 -0.548 -1.540; H -4.211 0.986 -1.435; O -0.805 -2.865 -1.913; H -0.402 -2.019 -2.206; H -0.433 -3.562 -2.474; O -1.863 0.902 -3.192; H -2.761 0.637 -2.880; H -1.707 1.810 -2.832; O -0.677 1.308 -5.624; H -1.186 1.047 -4.819; H -0.186 0.513 -5.881"}], "run_times": ["a search by a learned potential (OrbMol-v2, with a cheap continuum), with single points by B3LYP-D4 in C-PCM water in PySCF, 2 runs (3 to 13 atoms): 18 to 59 s each on 8 vCPUs (AMD EPYC, Intel Xeon).", "relaxation of the likeliest forms by B3LYP-D4 in C-PCM water, in PySCF, 3 runs (13 to 23 atoms): 96 to 589 s each on 8 vCPUs (AMD EPYC, Intel Xeon).", "a search by a learned potential (OrbMol-v2, with a cheap continuum), with single points and forces by B3LYP-D4 in C-PCM water in PySCF (13 atoms): 88 s on 8 vCPUs (AMD EPYC).", "relaxation of the likeliest forms by B3LYP-D4 in C-PCM water, in PySCF (3 atoms): 17 s on 4 vCPUs (AMD EPYC).", "vibrations by B3LYP-D4 in C-PCM water, in PySCF, 2 runs (3 to 7 atoms): 5 to 76 s each on 4 vCPUs (AMD EPYC).", "def2-TZVPD single points in PySCF, in four functionals in SMD water, and in ωB97M-V also in C-PCM and a vacuum, 10 runs (3 to 20 atoms): 11 to 1,118 s each on 4 vCPUs (AMD EPYC, Intel Xeon).", "a search for forms with more bound waters by a learned potential (OrbMol-v2, with a cheap continuum), with single points by B3LYP-D4 in C-PCM water in PySCF (13 atoms): 39 s on 8 vCPUs (AMD EPYC).", "a search of outer waters by a learned potential (OrbMol-v2, with a cheap continuum), 8 runs (43 to 59 atoms): 589 to 1,247 s each on 32 vCPUs (AMD EPYC, Intel Xeon).", "relaxation with outer waters by B3LYP-D4 in C-PCM water, in PySCF, 7 runs (43 to 56 atoms): 324 to 1,340 s each on 16 vCPUs (AMD EPYC, Intel Xeon).", "vibrations with outer waters by B3LYP-D4 in C-PCM water, in PySCF, 12 runs (43 to 56 atoms): 1,365 to 2,044 s each on 32 vCPUs (AMD EPYC, Intel Xeon).", "def2-TZVPD single points in PySCF, in three functionals in SMD water, 6 runs (43 to 52 atoms): 516 to 1,033 s each on 16 vCPUs (AMD EPYC, Intel Xeon).", "a search by a learned potential (OrbMol-v2, with a cheap continuum), with single points by B3LYP-D4 in C-PCM water in PySCF (16 atoms): 230 s on 16 vCPUs (AMD EPYC).", "vibrations by B3LYP-D4 in C-PCM water, in PySCF, 3 runs (16 to 23 atoms): 182 to 812 s each on 16 vCPUs (AMD EPYC).", "a search by a learned potential (OrbMol-v2, with a cheap continuum), with single points and forces by B3LYP-D4 in C-PCM water in PySCF (26 atoms): 743 s on 16 vCPUs (AMD EPYC).", "def2-TZVPD single points in PySCF, in four functionals in SMD water, and in ωB97M-V also in C-PCM and a vacuum (23 atoms): 706 s on 8 vCPUs (AMD EPYC).", "def2-TZVPD single points in PySCF, in three functionals in SMD water, 2 runs (56 to 59 atoms): 1,013 to 1,171 s each on 32 vCPUs (AMD EPYC, Intel Xeon).", "relaxation with outer waters by B3LYP-D4 in C-PCM water, in PySCF (59 atoms): 1,077 s on 32 vCPUs (AMD EPYC)."]}